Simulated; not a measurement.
{"material": "P6₃/mmc C(0001) on I-4 Ni₃P(110)", "family": "joints between two conductors", "design": {"substrate": "Ni3P", "film": "C P6_3/mmc", "fit": 1}, "method": "One abrupt interface between two stoichiometric slabs in vacuum, at 0 K, with the film strained to the substrate. Indices are on the axes of each space group's standard setting. Each crystal was relaxed beforehand in r²SCAN+rVV10 in VASP. The learned potential PET-MAD ranked its faces and endings, and with D3 chose the arrangement, and but for magnetic metals and some other magnets set the film's thinning and inner displacements and each slab's far face, which DFT holds as they are. r²SCAN+rVV10 in our DFT code (PAW, 480 eV, dipole correction) relaxed up to 6 Å on each side of the interface, and the same atoms of each slab alone, for up to three pairs of endings. The values are those of the pair with the highest work of separation less the cost of its two cuts, which is the potential's less what the bare slabs gain in DFT.", "check_against_measurements": {"summary": "The works were compared with published values for 30 pairs. The 6 pairs of solid elements, whose values rest on estimated surface energies, were 0.27 J/m² off (root mean square), but the 24 of a metal on a carbide, nitride or boride, mostly measured as liquid drops and then raised by 28% (the median by which the solid metals' calculated surface energies exceed their liquids' measured surface tensions), were 1.3 J/m² too high on average, and their differences hardly beat predicting none (1.15 against 1.26 J/m²). The work functions of 41 faces, nearly all of elements, were 0.31 eV off, and 0.11 eV too low on average. Works between other compounds, and the distance, are unchecked. About a fifth of the library was added after this comparison: most of its magnets, ordered alloys and semimetals, every crystal of over 24 atoms, and those with Pr, Nd or a noble gas.", "properties": {"work of separation": {"bar": "missed, with an error in a change of 1.18 J/m², against a bar of 0.45 and 1.44 for predicting no change", "least_change_taken_as_resolved": "1.45 J/m²"}, "contact potential": {"bar": "missed, with an error in a change of 0.41 eV, against a bar of 0.30 and 0.82 for predicting no change", "least_change_taken_as_resolved": "0.45 eV"}}}, "warnings": ["Nothing tests how far the two crystals would react in time, or whether this interface could be grown. Other faces, endings or oxygen contents can give very different values."], "caution": "Some of these results are doubtful; see the notes after them.", "substrate": {"formula": "Ni3P", "space_group": "I-4", "lattice_lengths_A": [8.844, 8.844, 4.317], "face": "(110)", "cells_in_the_ending": 1, "outer_planes_before_relaxing": "Ni₂, NiP at 0.4 Å, P at 1.0 Å, Ni at 1.3 Å", "on_the_relaxed_bare_face": "each element's outermost atom lies at a depth of 0.0 Å for Ni and 0.2 Å for P", "bare_work_function_eV": 4.89}, "film": {"formula": "C", "space_group": "P6_3/mmc", "lattice_lengths_A": [2.456, 2.456, 6.64], "face": "(0001)", "cells_in_the_ending": 1, "outer_planes_before_relaxing": "C₂, C₂ at 3.3 Å", "note": "The lattice lengths are the unstrained crystal's, and the bare levels the strained film's.", "bare_work_function_eV": 4.44}, "fit": "5 cells of C(0001) on 1 of Ni₃P(110), with [1-100] along [001], in 27.0 Å² and 72 atoms; the film is strained by +1.9% and +1.5% in the plane and +0.3% along its normal", "values": {"work_of_separation_J_per_m2": 0.51, "shortest_distance_across_A": 3.03, "contact_potential_eV": -0.45}, "standard_errors": {"contact_potential_eV": 0.15}, "definitions": {"work_of_separation_J_per_m2": "The energy to part the interface into two relaxed slabs, with the film still strained.", "shortest_distance_across_A": "The shortest distance between an atom of the substrate and one of the film.", "contact_potential_eV": "The film's work function less the substrate's, on the bare faces that join.", "standard_errors": "Rough allowances for tied endings, a field in a slab, charge in r²SCAN's bands or a semimetal's gap on the k-mesh. They aren't statistical, and leave out the method's own error."}, "search": ["the learned potential PET-MAD, with D3's dispersion, relaxed 32 placings, and has a work of separation of 0.36 J/m² for this one", "Ni₃P ends, before relaxing and in one cell of its face, in Ni₂, NiP at 0.4 Å, P at 1.0 Å, Ni at 1.3 Å", "C ends, before relaxing and in one cell of its face, in C₂, C₂ at 3.3 Å"], "other_endings": [], "bonding": "shortest distance across 3.03 Å (C–Ni, the film's atom first); contacts within 1.17 times their covalent radii and 0.7 Å of both atoms' shortest: none", "structure": {"cell_A": [[4.317, 0.0, 0.0], [2.158, 6.254, 0.0], [0.0, 0.0, 38.4]], "symbols": "Ni Ni P Ni P Ni Ni Ni Ni Ni Ni P Ni P Ni Ni Ni Ni P Ni P Ni Ni Ni Ni Ni Ni P Ni P Ni Ni C C C C C C C C C C C C C C C C C C C C C C C C C C C C C C C C C C C C C C C C", "substrate_atoms": 32, "positions_from_the_learned_potential_A": [[3.35, 5.36, 7.07], [4.34, 2.96, 7.12], [5.5, 4.74, 7.25], [3.26, 0.66, 7.36], [1.12, 1.2, 7.67], [2.26, 3.03, 8.15], [2.17, 5.59, 9.14], [4.3, 4.32, 9.2], [4.31, 1.93, 9.51], [2.14, 0.71, 9.63], [2.2, 3.34, 10.53], [5.31, 5.22, 10.87], [3.16, 5.62, 11.44], [1.16, 1.64, 11.4], [4.3, 3.45, 11.76], [3.34, 1.04, 11.82], [5.49, 5.23, 13.13], [2.15, 2.84, 13.13], [3.32, 4.65, 13.54], [1.0, 0.68, 13.48], [3.16, 1.08, 14.06], [4.37, 2.95, 14.39], [4.31, 5.59, 15.3], [2.14, 4.36, 15.42], [2.13, 1.98, 15.72], [4.33, 0.71, 15.79], [4.4, 3.32, 16.77], [3.24, 5.14, 17.24], [5.38, 5.67, 17.6], [3.32, 1.6, 17.61], [2.16, 3.38, 17.87], [1.15, 0.97, 17.91], [3.29, 4.78, 31.33], [1.85, 4.78, 31.33], [3.27, 4.77, 27.81], [2.55, 3.52, 27.81], [3.26, 4.73, 24.31], [1.82, 4.73, 24.31], [3.24, 4.69, 20.83], [2.52, 3.44, 20.81], [5.45, 3.53, 31.33], [4.01, 3.53, 31.33], [5.43, 3.52, 27.81], [4.71, 2.27, 27.81], [5.42, 3.48, 24.31], [3.98, 3.48, 24.31], [5.4, 3.44, 20.82], [4.68, 2.19, 20.83], [1.13, 1.03, 31.33], [4.01, 1.03, 31.33], [1.11, 1.02, 27.81], [2.55, 6.02, 27.81], [1.1, 0.98, 24.3], [3.98, 0.98, 24.31], [1.09, 0.94, 20.82], [2.53, 5.94, 20.83], [3.29, 2.28, 31.33], [1.85, 2.28, 31.33], [3.27, 2.27, 27.81], [2.55, 1.02, 27.81], [3.26, 2.23, 24.31], [1.82, 2.23, 24.31], [3.25, 2.19, 20.84], [2.53, 0.94, 20.84], [5.45, 6.03, 31.33], [4.01, 6.03, 31.33], [5.43, 6.02, 27.81], [4.71, 4.77, 27.81], [5.42, 5.98, 24.31], [3.98, 5.98, 24.31], [5.4, 5.94, 20.83], [4.68, 4.69, 20.82]], "relaxed_positions_A": [[3.35, 5.36, 7.07], [4.34, 2.96, 7.12], [5.5, 4.74, 7.25], [3.26, 0.66, 7.36], [1.12, 1.2, 7.67], [2.26, 3.03, 8.15], [2.17, 5.59, 9.14], [4.3, 4.32, 9.2], [4.31, 1.93, 9.51], [2.14, 0.71, 9.63], [2.2, 3.34, 10.53], [5.31, 5.22, 10.87], [3.16, 5.62, 11.44], [1.16, 1.64, 11.4], [4.3, 3.45, 11.76], [3.34, 1.04, 11.82], [5.49, 5.23, 13.15], [2.15, 2.84, 13.13], [3.31, 4.65, 13.56], [1.01, 0.68, 13.49], [3.16, 1.09, 14.07], [4.37, 2.96, 14.42], [4.3, 5.6, 15.32], [2.14, 4.35, 15.45], [2.13, 1.96, 15.74], [4.32, 0.7, 15.8], [4.41, 3.3, 16.81], [3.25, 5.12, 17.28], [5.39, 5.67, 17.58], [3.31, 1.59, 17.66], [2.16, 3.37, 17.86], [1.14, 0.96, 17.88], [3.36, 4.75, 31.18], [1.92, 4.75, 31.18], [3.33, 4.74, 27.66], [2.61, 3.49, 27.66], [3.23, 4.72, 24.29], [1.79, 4.72, 24.29], [3.28, 4.68, 20.91], [2.55, 3.43, 20.9], [5.51, 3.5, 31.18], [4.08, 3.5, 31.18], [5.49, 3.49, 27.66], [4.77, 2.24, 27.66], [5.39, 3.47, 24.29], [3.95, 3.47, 24.29], [5.43, 3.43, 20.9], [4.71, 2.18, 20.91], [1.2, 1.0, 31.18], [4.08, 1.0, 31.18], [1.17, 0.99, 27.66], [2.61, 5.99, 27.66], [1.07, 0.97, 24.29], [3.95, 0.97, 24.29], [1.12, 0.92, 20.91], [2.56, 5.93, 20.92], [3.36, 2.25, 31.18], [1.92, 2.25, 31.18], [3.33, 2.24, 27.66], [2.61, 0.99, 27.66], [3.23, 2.22, 24.29], [1.79, 2.22, 24.29], [3.28, 2.17, 20.92], [2.56, 0.92, 20.93], [5.51, 6.0, 31.18], [4.08, 6.0, 31.18], [5.49, 5.99, 27.66], [4.77, 4.74, 27.66], [5.39, 5.97, 24.29], [3.95, 5.97, 24.29], [5.43, 5.93, 20.92], [4.71, 4.68, 20.9]], "largest_force_eV_per_A": 0.037}, "notes_on_the_results": {"warnings": ["C has few states at its Fermi level, which its faces, strain or doping can therefore move, and it's calculated without spin–orbit coupling. On this k-mesh its slab shows a gap of 0.30 eV, within which that level is unsure, and the standard errors allow half of it."]}, "run_times": ["structure search with the learned potential PET-MAD and D3 (72 atoms): 287 s on 16 vCPUs (AMD EPYC).", "r²SCAN+rVV10 relaxation of a slab in our DFT code, 3 runs (32 to 72 atoms): 49 to 129 s each on 16 vCPUs (AMD EPYC, Intel Xeon).", "r²SCAN+rVV10 single point of a slab in our DFT code, 3 runs (32 to 72 atoms): 45 to 421 s each on 16 vCPUs (AMD EPYC, Intel Xeon)."]}